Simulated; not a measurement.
{"formula": "Tl2EuCl8", "space_group": "P2/c", "property": "electric field gradients and quadrupole couplings", "method": {"name": "r²SCAN+rVV10", "program": "dft", "known_error": "In our tests on 74 crystals, none a known magnet or with a U, 83 quadrupole couplings lay typically 10% from the measured ones, but small ones can be far off, and in four salts with nearly degenerate d orbitals Fe's Mössbauer splittings were mostly 1.6 to 3 times too large."}, "notes": ["The gradients are for atoms at rest. Vzz is the tensor's principal value of largest size. A coupling is the size of eQVzz/h, for the isotope's tabulated quadrupole moment Q (Stone, IAEA, INDC(NDS)-0833, 2021). A site's number counts its element's sites in the structure's order.", "Spin–orbit coupling is left out, which can move the gradients at and beside Tl and Eu. In our tests it moved some heavy elements' by next to nothing, and Bi's in Bi₂Se₃ by over half.", "We haven't compared a gradient at Eu with measurement, so the known error doesn't cover it.", "We haven't compared a gradient at Tl with measurement, so the known error doesn't cover it.", "The gradients are those of the magnetic state, whose order, uneven filling of the orbitals or slight distortion can give a site a gradient or an asymmetry that the structure's symmetry forbids. Where it makes a site's atoms differ, the largest is given. An NQR line leaves out the hyperfine field of that order, which would split it.", "The remaining notes are on the crystal's structure and ground state.", "r²SCAN can make the volume of a compound of divalent Eu 5% too small.", "Going by its formulas, the lowest mixture of competing phases holds more trivalent Eu than the crystal does. r²SCAN binds that ion too weakly, and so puts the crystal too low against that mixture, by up to about 30 meV per atom."], "caution": "Some of these results are doubtful; see the notes after them.", "structure": {"cell": {"a": 6.674, "b": 6.967, "c": 13.274, "beta": 105.75}, "sites": [["Tl", "4g", 0.2276, 0.177, 0.4843], ["Eu", "2e", 0, 0.6937, 0.25], ["Cl", "4g", 0.1452, 0.0332, 0.136], ["Cl", "4g", 0.2064, 0.4518, 0.607], ["Cl", "4g", 0.2754, 0.6302, 0.8348], ["Cl", "4g", 0.348, 0.1506, 0.9097]], "relaxed_in": "r²SCAN+rVV10", "starting_structure": "a guess, made by putting other elements into another crystal's structure, and relaxing or resizing it with learned potentials"}, "values": {"sites": {"Tl": {"Vzz_1e21_V_per_m2": 24.5, "asymmetry": 0.41}, "Eu": {"Vzz_1e21_V_per_m2": -4.23, "asymmetry": 0.64, "isotope": "151Eu", "quadrupole_coupling_size_MHz": 92.3, "highest_NQR_line_MHz": 25.9}, "Cl1": {"Vzz_1e21_V_per_m2": -9.26, "asymmetry": 0.57, "Vzz_axis": "at 82° to its shortest bond (to Tl)", "isotope": "35Cl", "quadrupole_coupling_size_MHz": 18.3, "highest_NQR_line_MHz": 9.62}, "Cl2": {"Vzz_1e21_V_per_m2": 16.2, "asymmetry": 0.25, "Vzz_axis": "towards a neighbouring Tl", "isotope": "35Cl", "quadrupole_coupling_size_MHz": 32.1, "highest_NQR_line_MHz": 16.2}, "Cl3": {"Vzz_1e21_V_per_m2": 20.2, "asymmetry": 0.25, "Vzz_axis": "towards a neighbouring Tl", "isotope": "35Cl", "quadrupole_coupling_size_MHz": 39.9, "highest_NQR_line_MHz": 20.1}, "Cl4": {"Vzz_1e21_V_per_m2": -10.8, "asymmetry": 0.4, "Vzz_axis": "at 89° to its shortest bond (to Tl)", "isotope": "35Cl", "quadrupole_coupling_size_MHz": 21.2, "highest_NQR_line_MHz": 10.9}}}, "ground_state": {"method": "r²SCAN+rVV10", "program": "dft", "energy_above_hull_meV_per_atom": 68, "magnetic_order": "antiferromagnetic", "kind_of_order_is_decided_in_this_method": false}, "notes_on_the_results": {"notes": ["By Löwdin's projections, Cl2's p orbital along the axis of Vzz holds 1.60 electrons, and the two across it 1.88 each on average; Cl3's p orbital along the axis of Vzz holds 1.56 electrons, and the two across it 1.90 each on average; Cl4's p orbital along the axis of Vzz holds 1.92 electrons, and the two across it 1.73 each on average. These counts move charge from anions to cations, so they compare only between sites with like neighbours, and to about 0.03 electron. In our tests such counts followed large changes of a gradient, but not always those of about 10%.", "At Tl and Eu, a coarser mesh of k-points may change the gradient by up to a quarter, or by 0.04 × 10²¹ V/m² where it is small.", "The remaining notes are on the crystal's structure and ground state.", "The crystal's relaxation moved far from the starting structure.", "The crystal's strongest bonds, judged by their lengths, formed layers before its relaxation, and now form a three-dimensional network.", "The magnetic order is undecided, since the lowest states are too close to rank with confidence.", "r²SCAN puts europium's filled 4f states too high, which often closes a gap. In that functional the crystal's electrons nearly fill whole bands, so the real one may well be a semiconductor.", "Spin–orbit coupling takes the ground state's density of states at the Fermi level from 0.40 to 0.68 per eV per atom. So large a change may come from a sharp peak, and is then unreliable.", "r²SCAN+rVV10 can choose the wrong magnetic order in a metal."]}, "run_times": {"this_property": ["r²SCAN+rVV10 single point with electric field gradients, 2 runs (22 atoms, spin-polarised): 3.6 min (150 k-points) and 5.9 min (320 k-points) on 16 vCPUs (AMD EPYC).", "r²SCAN+rVV10 single point (22 atoms, 150 k-points, spin-polarised): 3.2 min on 16 vCPUs (AMD EPYC).", "Together these used 3.4 vCPU-hours."]}}